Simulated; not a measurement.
{"formula": "TiPt8", "space_group": "I4/mmm", "property": "dilute substitutional solute", "of": {"solute": "Al"}, "method": {"name": "r²SCAN supercell, relaxed in a fixed cell and corrected for its strain", "program": "dft", "known_error": "In pure non-magnetic metals, plain r²SCAN missed 22 measured heats of solution by 0.13 eV on average and up to 0.5, 32 changes of volume by 0.6 Å³ and up to 3.8, with transition metals' the worst, and 18 bindings with a vacancy by 0.07 eV and up to 0.2, and all three heats at saturation were 0.3 to 0.7 eV too high; no compound was checked."}, "notes": ["One atom of Al took the place of one of Ti or Pt in a supercell of 72 atoms that repeats every 11.4 Å, and the atoms were relaxed in the fixed cell. Each of three unlike sites was calculated.", "An element's sites are numbered in the order in which the structure lists them.", "The values leave out spin–orbit coupling."], "structure": {"cell": {"a": 8.354, "c": 3.908}, "sites": [["Ti", "2a", 0, 0, 0], ["Pt", "8h", 0.3382, 0.3382, 0], ["Pt", "8i", 0.329, 0, 0]], "relaxed_in": "r²SCAN", "starting_structure": "a measured one from the Crystallography Open Database"}, "values": {"replaces": "Ti", "heat_of_solution_from_its_element_eV": -3.1, "chemical_potential_of_the_replaced_atom_for_that_heat_from_its_element_eV": -4.39, "heat_of_solution_at_saturation_eV": -0.04, "change_of_volume_Å3_per_solute_atom": -1.2}, "ground_state": {"method": "r²SCAN", "program": "dft", "energy_above_hull_meV_per_atom": 0, "magnetic_order": "none"}, "notes_on_the_results": {"notes": ["Its heat of solution on Ti is −3.10 eV, counted from fcc Al (space group Fm-3m), so dissolving it gives off heat. That is for the growth of the host that favours the solute most, with a chemical potential, counted from the element at 0 K, of −4.39 eV for Ti, in equilibrium with elemental Pt. The heat would be −2.31 eV on Pt1 and −2.04 eV on Pt2, in the growth that favours each. So those differences needn't be site preferences. The Al prefers the site of Ti to that of Pt1 by 0.92 eV where the host is grown poorest in Ti, and the site of Pt1 to that of Ti by 0.30 eV where it is poorest in Pt. At saturation the heat on Ti is −0.04 eV, with chemical potentials, counted from the elements at 0 K, of −2.88 eV for Al and −4.20 eV for Ti, in equilibrium with solid Pt₈Al from OQMD. That heat depends on how stable solid Pt₈Al really is, for which only a predicted structure was used. With little or no cost even then, it may dissolve far beyond the dilute limit, or form a compound that isn't listed.", "With the Al on Ti, relaxing moves the nearest atoms: 12 Pt by under 0.01 Å. The Al stays on the site, and as nearest neighbours has 12 Pt at 2.74 Å. By the cell's stress and the host's bulk modulus, each atom of Al would shrink the crystal by 1.2 Å³, or 8% of a mean atom's volume. This state has no moments, and no run started with one on the solute.", "On Pt1 the Al would change the volume by −1.0 Å³, and has 10 Pt at 2.68 to 2.72 Å and 2 Ti at 2.98 Å. On Pt2 it would change the volume by −1.0 Å³, and has 11 Pt at 2.67 to 2.84 Å and 1 Ti at 2.97 Å.", "No site between the atoms was calculated. Each cell was relaxed again after the Al had been pushed 0.3 Å off its place, so that no symmetry could hold it. That gained no more than 0.02 eV. A lower form may still have been missed. Zero-point motion and the entropy of vibrations are left out."]}, "run_times": {"this_property": ["Choice of a supercell: 3 s on 16 vCPUs (AMD EPYC).", "r²SCAN single point (9 atoms, 1,000 k-points): 62 s on 16 vCPUs (Intel Xeon).", "r²SCAN single point, 8 runs: from 43 s (9 atoms, 1,000 k-points) to 5.1 min (72 atoms, 5×5×5 k-mesh) on 16 vCPUs (Intel Xeon), summing to 17 min.", "r²SCAN relaxation in a fixed cell, 9 runs (72 atoms, 16 k-points): from 29 s (3 steps) to 3.2 min (5 steps) on 16 vCPUs (Intel Xeon), summing to 16 min.", "Together these used 8.9 vCPU-hours.", "Its runs, timed or not, include those on the perfect crystal, but not any shared ones behind its elements' energies and its competing phases."]}}